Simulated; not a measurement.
{"formula": "V6CoSi", "space_group": "Pm-3", "property": "Bader charges", "method": {"name": "r²SCAN, with Bader's analysis of the density", "program": "our DFT code", "known_error": "In our tests on over 100 crystals, our DFT code's and VASP's mean charges of an element differed by 0.01 e in the median, and by about 0.3 e at most, in perchlorates, where our DFT code's match a calculation with all the electrons."}, "notes": ["A Bader charge is not an oxidation state: in a salt it's usually smaller, and in an alloy it also counts how the atoms share the space.", "Our own script averages the atoms' charges, and gives any maximum of the density on a bond between two like atoms of a non-metal or metalloid to those atoms.", "Electrons between the atoms, as in an electride, count as an atom's unless the density has a maximum there.", "The remaining notes are on the crystal's structure and ground state.", "r²SCAN puts the magnetic metals Cr, Fe and Co too low in energy beside many of their compounds, so one that has been made can seem unstable, most of all where that element is among its competing phases."], "caution": "The crystal's structure or ground state is in some doubt; see the notes after the results.", "values": {"mean_charges_e": {"V": 0.5, "Co": -1.52, "Si": -1.5}, "mean_basin_volumes_Å3": {"V": 11.2, "Co": 16.0, "Si": 17.5}}, "structure": {"cell": {"a": 4.649}, "sites": [["V", "6f", 0.2468, 0, 0.5], ["Co", "1a", 0, 0, 0], ["Si", "1b", 0.5, 0.5, 0.5]], "relaxed_in": "r²SCAN", "starting_structure": "a calculated one from the Open Quantum Materials Database"}, "ground_state": {"method": "r²SCAN", "program": "our DFT code", "energy_above_hull_meV_per_atom": 30, "magnetic_order": "antiferromagnetic"}, "notes_on_the_results": {"notes": ["The remaining notes are on the crystal's structure and ground state.", "DFT often gives a metal weak moments that the real one lacks, so this one's may not be real."]}, "run_times": {"this_property": ["Our DFT code, r²SCAN single point with Bader charges (16 atoms, 432 k-points, spin-polarised): 74 s on 16 vCPUs (AMD EPYC)."]}}